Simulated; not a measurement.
{"formula": "ZrNb2", "space_group": "P6_3/mmc", "property": "Bader charges", "method": {"name": "r²SCAN, with Bader's analysis of the density", "program": "our DFT code", "known_error": "In our tests on over 100 crystals, our DFT code's and VASP's mean charges of an element differed by 0.01 e in the median, and by about 0.3 e at most, in perchlorates, where our DFT code's match a calculation with all the electrons."}, "notes": ["Sites are numbered by element in the order of the structure's list, and are given only where an element's atoms differ by 0.05 e or more.", "A Bader charge is not an oxidation state: in a salt it's usually smaller, and in an alloy it also counts how the atoms share the space.", "Our own script averages the atoms' charges, and gives any maximum of the density on a bond between two like atoms of a non-metal or metalloid to those atoms.", "Electrons between the atoms, as in an electride, count as an atom's unless the density has a maximum there."], "structure": {"cell": {"a": 5.579, "c": 8.922}, "sites": [["Zr", "4f", "1/3", "2/3", 0.0634], ["Nb", "2a", 0, 0, 0], ["Nb", "6h", 0.8287, 0.6574, 0.25]], "relaxed_in": "r²SCAN", "starting_structure": "a calculated one from the Open Quantum Materials Database"}, "values": {"mean_charges_e": {"Zr": 1.13, "Nb": -0.57}, "charges_of_unlike_sites_e": {"Nb1": -0.61, "Nb2": -0.55}, "mean_basin_volumes_Å3": {"Zr": 17.1, "Nb": 21.5}}, "ground_state": {"method": "r²SCAN", "program": "our DFT code", "energy_above_hull_meV_per_atom": 26, "magnetic_order": "none"}, "run_times": {"this_property": ["Our DFT code, r²SCAN single point with Bader charges (12 atoms, 486 k-points): 25 s on 4 vCPUs (AMD EPYC)."]}}